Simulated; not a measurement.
{"formula": "CaMgGe", "space_group": "P-62m", "property": "Seebeck coefficient against doping and temperature", "of": {"carriers": "electrons"}, "method": {"name": "Boltzmann equation at a constant relaxation time, on r²SCAN's bands with spin–orbit coupling", "program": "The DFT code and BoltzTraP2 26.3.1", "known_error": "In our tests on six undoped semimetals at 300 K, it had the wrong sign in four, and missed the measured coefficients by 9 to 177 μV/K. In later tests with the DFT code on ScAs and WSi₂, whose bands overlap by over 1 eV, it had the right signs, and missed their small coefficients by up to 7 μV/K. In our tests on 18 doped crystals with gaps under 1 eV in r²SCAN, it missed 76 measured coefficients by 24 μV/K in the median, and nine in ten by under 100."}, "notes": ["BoltzTraP2 interpolated the bands from 99 k-points that symmetry leaves distinct, and misses further points near the edges by about 1 meV.", "The undoped values hang on the gap, and the coefficient above all on the assumption that electrons and holes have the same relaxation time.", "Each mass is that of one parabolic band with as many electrons and the same conductivity or Seebeck coefficient. Those are of the electrons alone, and count the undoped crystal's own among them.", "The values without an axis are for grains of all orientations side by side.", "While one sign of carrier conducts, the coefficient depends on how the relaxation time changes with energy, and not on its length. The second set of values has scattering in proportion to the density of states, which in doped crystals missed measurements by more, nearly always falling short, and sometimes had the wrong sign.", "Doping only moves the Fermi level in the static crystal's bands, which is crude at 10²¹ per cm³. Phonon drag and polarons are left out, and whether the crystal can be so doped or so heated isn't calculated."], "caution": "Some of these results are doubtful; see the notes after them.", "values": {"net_doping_per_cm3": [1e+18, 1e+19, 1e+20, 1e+21], "seebeck_coefficient_microvolt_per_K": {"300 K": [-162, -104, -65, null], "600 K": [-81, -175, -143, -93], "900 K": [-84, -146, -207, -117]}, "seebeck_coefficient_with_scattering_by_density_of_states_microvolt_per_K": {"300 K": [-115, -28, 2, null], "600 K": [-91, -71, -9, 24], "900 K": [-71, -72, -31, 20]}, "seebeck_coefficient_by_axis_microvolt_per_K": {"a": {"300 K": [-160, -78, -66, null], "600 K": [-70, -148, -169, -113], "900 K": [-67, -136, -238, -136]}, "c": {"300 K": [-164, -120, -65, null], "600 K": [-87, -188, -133, -79], "900 K": [-93, -151, -192, -104]}}, "conductivity_over_relaxation_time_1e18_per_ohm_m_s": {"300 K": [0.26, 1.6, 11, null], "600 K": [0.9, 1.6, 10, 67], "900 K": [2.3, 2.6, 9.1, 59]}, "conductivity_over_relaxation_time_by_axis_1e18_per_ohm_m_s": {"a": {"300 K": [0.18, 0.89, 4.0, null], "600 K": [0.47, 0.8, 4.3, 42], "900 K": [1.2, 1.3, 4.3, 37]}, "c": {"300 K": [0.42, 3.0, 26, null], "600 K": [1.8, 3.2, 23, 120], "900 K": [4.7, 5.3, 19, 100]}}, "undoped_seebeck_coefficient_microvolt_per_K": {"300 K": -52, "600 K": -55, "900 K": -77}, "undoped_seebeck_coefficient_with_scattering_by_density_of_states_microvolt_per_K": {"300 K": -138, "600 K": -90, "900 K": -71}, "undoped_seebeck_coefficient_by_axis_microvolt_per_K": {"a": {"300 K": -111, "600 K": -48, "900 K": -58}, "c": {"300 K": -8, "600 K": -59, "900 K": -86}}, "undoped_conductivity_over_relaxation_time_1e18_per_ohm_m_s": {"300 K": 0.16, "600 K": 0.87, "900 K": 2.3}, "undoped_conductivity_over_relaxation_time_by_axis_1e18_per_ohm_m_s": {"a": {"300 K": 0.1, "600 K": 0.46, "900 K": 1.2}, "c": {"300 K": 0.28, "600 K": 1.7, "900 K": 4.6}}, "undoped_carriers_of_each_sign_per_cm3": {"300 K": 5e+17, "600 K": 3.8e+18, "900 K": 1.3e+19}, "fermi_level_above_the_conduction_band_bottom_eV": {"300 K": [0.02, 0.11, 0.31, null], "600 K": [0.02, 0.08, 0.27, 0.49], "900 K": [0.02, 0.05, 0.21, 0.46]}, "conductivity_mass_in_electron_masses": {"300 K": [0.14, 0.18, 0.25, null], "600 K": [0.19, 0.2, 0.27, 0.42], "900 K": [0.26, 0.26, 0.31, 0.47]}, "seebeck_mass_in_electron_masses": {"300 K": [0.12, 0.18, 0.48, null], "600 K": [0.22, 0.26, 0.62, 1.7], "900 K": [0.47, 0.49, 0.78, 1.5]}, "highest_power_factor_over_relaxation_time_1e10_W_per_m_K2_s": {"300 K": 27, "600 K": 60, "900 K": 84}, "doping_at_that_power_factor_per_cm3": {"300 K": 7e+20, "600 K": 8e+20, "900 K": 8e+20}, "seebeck_coefficient_at_that_power_factor_microvolt_per_K": {"300 K": -67, "600 K": -104, "900 K": -130}, "with_a_coefficient_of_at_least_100_microvolt_per_K": {"highest_power_factor_over_relaxation_time_1e10_W_per_m_K2_s": {"300 K": 1.8}, "doping_at_that_power_factor_per_cm3": {"300 K": 1e+19}, "seebeck_coefficient_at_that_power_factor_microvolt_per_K": {"300 K": -101}}, "gap_of_these_bands_eV": 0.06}, "structure": {"cell": {"a": 7.312, "c": 4.473}, "sites": [["Ca", "3f", 0.4225, 0, 0], ["Mg", "3g", 0.7481, 0, 0.5], ["Ge", "1a", 0, 0, 0], ["Ge", "2d", "1/3", "2/3", 0.5]], "relaxed_in": "r²SCAN", "starting_structure": "a calculated one from the Open Quantum Materials Database"}, "ground_state": {"method": "r²SCAN", "program": "dft", "energy_above_hull_meV_per_atom": 13, "magnetic_order": "none"}, "notes_on_the_results": {"notes": ["The undoped crystal's own electrons and holes change the coefficient by 10 μV/K or more up to 10¹⁸ per cm³ at 300 K, up to 10¹⁹ at 600 K and up to 10¹⁹ at 900 K, and the second set's often at heavier doping and lower temperature too. Those values hang on the gap, and on giving electrons and holes the same relaxation time. r²SCAN usually makes a gap too narrow. HSE06 gives these bands a gap of 0.24 eV.", "The bands have a gap of 0.06 eV, against a gap of 0.09 eV without spin–orbit coupling. A narrow gap or an overlap can change much with the method, and these results with it.", "Within 0.3 eV of their bottom, the conduction bands have minima at Γ (one valley) and at K (2 valleys, 0.29 eV higher). Valleys with a barrier of under 15 meV between them count as one.", "A null Seebeck coefficient at one doping is where the Fermi level would lie over 0.5 eV beyond the gap, which wasn't calculated.", "The highest power factor is sought among the dopings of 10¹⁷ to 10²¹ per cm³ that give the coefficient the carriers' own sign, and leave the Fermi level within 0.5 eV of the gap. At 300 K its coefficient is under 100 μV/K in size, so the carriers' own conduction of heat would leave a poor thermoelectric.", "The remaining notes are on the crystal's structure and ground state.", "The crystal lies 13 meV per atom above another structure of this formula, one from the Materials Project in space group Pnma.", "In r²SCAN, a gap as narrow as this crystal's is often half the real one, or less."]}, "run_times": {"this_property": ["r²SCAN+SOC single point with band energies, 4 runs (9 atoms, 324 k-points): from 14 s (bands at 62 k-points) to 23 s (bands at 10 k-points) on 16 vCPUs, summing to 76 s.", "BoltzTraP2, band interpolation and Boltzmann transport (9 atoms, 16 bands, 99 irreducible k-points): 12 s on 4 vCPUs (Intel Xeon).", "BoltzTraP2, band interpolation and search for valleys (9 atoms, 16 bands, 99 irreducible k-points): 9 s on 4 vCPUs (Intel Xeon).", "Together these used 22 vCPU-minutes."]}}